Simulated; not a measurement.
{"formula": "BPO4", "space_group": "P3_121", "property": "electronic permittivity and Born charges", "method": {"name": "HSE06 perturbation theory, with the ions held, on the structure from r²SCAN", "program": "dft", "known_error": "In our tests of HSE06 on 19 crystals without moments, the electronic permittivity was typically 2% from the measured one, and at worst 35% too low."}, "notes": ["The indices and the reflectance, at normal incidence, hold well below the gap and above the vibrations, and the polarisability is by Clausius and Mossotti's relation. A single permittivity is a mean over directions, and the single index and the reflectance follow from the mean electronic permittivity. The principal indices are listed lowest first, and the birefringence is their spread.", "Tensors have x along a and y in the plane of a and b, and a Born tensor is that of the atom at its site's listed position, with a row for each direction of the field. An element's sites are numbered in the structure's order.", "The structure's stability wasn't tested in HSE06.", "The remaining notes are on the crystal's structure and ground state.", "A real form can lie above another if it is made at high pressure or temperature. DFT can also misrank two forms, as r²SCAN puts rutile above anatase, and hcp Co above bcc.", "The gap in r²SCAN is typically 20 to 30% too narrow, by our tests."], "caution": "The crystal's structure or ground state is in some doubt; see the notes after the results.", "values": {"electronic_permittivity": 2.65, "refractive_index": 1.63, "principal_refractive_indices": [1.622, 1.622, 1.637], "birefringence": 0.015, "reflectance_below_the_gap": 0.057, "electronic_polarisability_Å3_per_formula_unit": 4.87, "electronic_permittivity_tensor": [[2.63, 0, 0], [0, 2.63, 0], [0, 0, 2.68]], "born_charges_e": [{"site": "B", "mean": 2.9, "tensor": [[2.54, 0, 0], [0, 3.17, -0.41], [0, 0.36, 2.99]]}, {"site": "P", "mean": 3.9, "tensor": [[3.56, 0, 0], [0, 4.1, -0.4], [0, 0.32, 4.05]]}, {"site": "O1", "mean": -1.7, "tensor": [[-1.31, -0.59, -0.38], [-0.51, -2.04, -0.79], [-0.29, -0.84, -1.74]]}, {"site": "O2", "mean": -1.71, "tensor": [[-1.28, -0.56, -0.34], [-0.5, -2.05, -0.81], [-0.26, -0.85, -1.78]]}]}, "measured": ["Measured on BPO4 (tetragonal I-4): electronic permittivity 2.7 (single crystal, in the basal plane, 300 K, FTIR reflectivity).", "Measured: refractive index 1.642 (quartz type, at 589 nm, mean index).", "Measured: refractive index 1.642 (quartz type, at 589 nm).", "Measured on BPO4 (I-4): size of the birefringence 0.0052 (at 1014 nm)."], "structure": {"cell": {"a": 4.477, "c": 9.943}, "sites": [["B", "3a", 0.4661, 0, "1/3"], ["P", "3b", 0.4654, 0, "5/6"], ["O", "6c", 0.1232, 0.7183, 0.7764], ["O", "6c", 0.1358, 0.7293, 0.2812]], "relaxed_in": "r²SCAN", "starting_structure": "a measured one from the Crystallography Open Database"}, "ground_state": {"method": "r²SCAN", "program": "dft", "energy_above_hull_meV_per_atom": 27, "magnetic_order": "none"}, "notes_on_the_results": {"notes": ["The remaining notes are on the crystal's structure and ground state.", "The crystal lies 27 meV per atom above another structure of this formula, a measured one (COD 1010299) in space group I-4."]}, "run_times": {"this_property": ["HSE06 single point (18 atoms, 36 k-points): 12 s on 16 vCPUs (AMD EPYC).", "HSE06 DFPT permittivity and Born charges with their ground state (18 atoms, 36 k-points, further k-points of its own for the field's response): 41 s on 16 vCPUs (AMD EPYC).", "Together these used 14 vCPU-minutes."]}}